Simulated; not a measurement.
{"what": "The passage of one Pb atom through monolayer 1H-MoTe₂ with two Te vacancies, one in each face and as close as they can be.", "series": ["Metals through monolayer 1H-MoTe₂ with two Te vacancies, one in each face and as close as they can be (the metal changes)", "Pb through openings in monolayer 1H-MoTe₂ (the opening changes)", "Pb through sheets with two chalcogen vacancies, one in each face and as close as they can be (the sheet changes)"], "method": "Plane-wave PAW DFT in our DFT code, with a smooth cutoff about 450 eV, Gaussian smearing of 0.01 eV, a dipole correction and a search for lower electronic states at each minimum and top. Structures, and every value that names no other method, are from r²SCAN+rVV10 on Γ alone, at its own lattice constant. The values of HSE06+rVV10, rev-vdW-DF2, RPBE are single points at those structures, and not their own minima or saddles. HSE06's rVV10 has our DFT code's own fitted damping. RPBE has no dispersion. Each value under energies includes the change that r²SCAN+rVV10 gave on a Γ-centred 3×3 k-mesh. The periodic cell is neutral, with one guest, and the sheet free-standing, with no substrate, metal film or field. Energies are static, with no zero-point or thermal terms, and with collinear spin and no spin–orbit coupling.", "search": "The learned potential PET-MAD-S 1.6 proposed the structures: it dropped the atom on up to ten spots of each face (or of one, where they're alike) and put it at 16 random places in the sheet, all within 2.6 Å of the defect's middle, and relaxed 14 ways through, of which 3 had their minima relaxed in DFT. The minima and tops given here were then relaxed in r²SCAN+rVV10, with every atom free and the cell fixed, the tops by a climbing elastic band. The atom was also dropped into the widest channel in r²SCAN+rVV10 itself. The path is the lowest over all those hops, which may be joined through copies by symmetry. Hops that looked far lower than the highest weren't climbed. No path was tried on which the atom stays behind in place of one of the sheet's, so a lower route may exist. The landings and the path were chosen on the coarser k-mesh. In choosing the deepest minimum, two more within 0.15 eV of the lowest were also compared on the finer one.", "lab_check": "The barriers are unchecked, as we found no measured one for a metal's passage through a known opening. Against related measurements, mostly on supported sheets or bulk crystals, r²SCAN+rVV10 missed two of our marks. Taking a top under the free atom's energy plus 0.3 eV as passable, it gave 4 of 5 reported outcomes (3 of them inferred with DFT's help), but not the only one that was blocked, Au at bilayer silica. For K on graphene it gave a binding 46% (0.46 eV) stronger, and a height just over 7% lower, than those on graphite, against marks of 25% and 7%. It met our marks on 6 bond lengths in graphene's holes (1.2% off on average; 4 are EXAFS fits of N-doped carbon powders) and on adatoms' sites and magnetism (5 of 6 right, but not Co's site).", "known_errors": "The search can miss a lower path or minimum. A second one, with other random starts and twice the effort, moved 5 of 58 random cases' barriers by over 0.1 eV: one down by 0.4 eV (53%), and four up by 8 to 14%. Another learned potential led DFT to a barrier over 0.1 eV lower in 2 of 27 (by 4 to 5%), and to such a deeper minimum in 1 of 28 (by 7% of its binding). Cells about twice as large moved 10 barriers by 0.05 eV on average (1.5% of their mean, but 45% of the smallest), and their binding energies by up to 7%, though the cases that depend most on the k-mesh weren't among them. In 4 cases VASP, on the same structures, differed by up to 0.02 eV in the barrier (at most 8%) and up to 0.13 eV in the binding energy (29% of that one).", "definitions": "A minimum counts if the guest has pulled none of the sheet's atoms from its place and lies within 3.4 Å of the defect's axis, or else only where no other was found. A landing is the lowest such one that an atom dropped from that side relaxed into, which can lie within the sheet, or at which the proposed paths stopped at over 2.3 Å from the middle on that side, if the way from there has the same top. A barrier is the path's top over that landing, so it leaves out the energy to get away again afterwards. The binding energy is the free atom's and the empty sheet's, less that of the deepest minimum that counts, which needn't lie on the path. A height is over the sheet's middle plane, as that lies about the atom. The solid metal is fcc Pb.", "empty_sheet": {"cell": "Mo21Te40", "unstrained_lattice_constant_A": 3.54, "faces_are_alike": true, "widest_straight_channel_radius_to_the_nuclei_A": 1.87, "cell_moment_muB": {"r²SCAN+rVV10": 0.0, "HSE06+rVV10": 0.0, "rev-vdW-DF2": 0.0, "RPBE": 0.0}, "highest_filled_and_lowest_empty_level_from_the_upper_vacuum_eV": {"r²SCAN+rVV10": [-5.1, -4.03], "HSE06+rVV10": [-5.35, -3.89]}, "about": "This is the lowest form that was found from starts near the plain cut. One whose atoms have hopped to other sites could be lower.", "largest_move_as_the_opening_relaxed_A": 0.45}, "free_atom_moment_muB": {"r²SCAN+rVV10": 2.0, "HSE06+rVV10": 2.0, "rev-vdW-DF2": 2.0, "RPBE": 2.0}, "outcome": "In r²SCAN+rVV10 the opening holds the atom 1.9 eV more tightly than the perfect sheet does, so getting away costs more than passing.", "energies": {"barrier_from_above_eV": {"r²SCAN+rVV10": 1.11, "HSE06+rVV10": 0.85, "rev-vdW-DF2": 1.23, "RPBE": 1.24}, "binding_energy_eV": {"r²SCAN+rVV10": 3.08, "HSE06+rVV10": 3.47, "rev-vdW-DF2": 3.1, "RPBE": 2.23}, "top_over_the_free_atom_eV": {"r²SCAN+rVV10": -1.97, "HSE06+rVV10": -2.62, "rev-vdW-DF2": -1.87, "RPBE": -0.99}, "deepest_minimum_over_the_solid_metal_eV": {"r²SCAN+rVV10": 0.02}, "top_over_the_solid_metal_eV": {"r²SCAN+rVV10": 1.13}, "deepest_minimum_over_an_adatom_on_the_perfect_sheet_eV": {"r²SCAN+rVV10": -1.95, "HSE06+rVV10": -2.28, "rev-vdW-DF2": -1.96, "RPBE": -1.58}, "top_over_an_adatom_on_the_perfect_sheet_eV": {"r²SCAN+rVV10": -0.84, "HSE06+rVV10": -1.43, "rev-vdW-DF2": -0.72, "RPBE": -0.34}}, "agreement": {"barrier_from_above": "The 4 functionals span 0.39 eV (35% of r²SCAN+rVV10's value), and agree on the sign.", "binding_energy": "The 4 functionals span 1.24 eV (40% of r²SCAN+rVV10's value), and agree on the sign.", "top_over_the_free_atom": "The 4 functionals span 1.63 eV (83% of r²SCAN+rVV10's value), and agree on the sign."}, "rates": {"about": "log₁₀ of the passages a second of an atom at the upper landing, by Arrhenius's law with an assumed, and not calculated, attempt frequency of 10¹³ per second. It leaves out getting away on the far side, and the atom's leaving by easier ways.", "at_100_C": {"r²SCAN+rVV10": -2.0, "HSE06+rVV10": 1.5, "rev-vdW-DF2": -3.6, "RPBE": -3.7, "spread_in_decades": 5.3}, "at_400_C": {"r²SCAN+rVV10": 4.7, "HSE06+rVV10": 6.6, "rev-vdW-DF2": 3.8, "RPBE": 3.7, "spread_in_decades": 2.9}}, "landing_from_above": {"height_A": 2.52, "nearest_neighbours_A": {"Mo": [2.99, 3.0, 3.09]}, "guest_hirshfeld_moment_muB": 0.0, "guest_bader_charge_e": 0.38, "largest_move_of_a_sheet_atom_A": 0.24, "cell_moment_muB": {"r²SCAN+rVV10": 0.0, "HSE06+rVV10": 0.0, "rev-vdW-DF2": 0.0, "RPBE": 0.0}, "highest_filled_and_lowest_empty_level_from_the_upper_vacuum_eV": {"r²SCAN+rVV10": [-4.74, -4.16], "HSE06+rVV10": [-4.98, -4.05]}}, "top_of_the_path": {"height_A": 1.79, "nearest_neighbours_A": {"Mo": [2.78, 2.78, 2.84]}, "guest_hirshfeld_moment_muB": 0.05, "guest_bader_charge_e": 0.0, "sheet_bonds_opened": ["Mo–Mo from 2.76 to 3.75 Å", "Mo–Mo from 2.76 to 3.82 Å", "Mo–Mo from 2.76 to 3.74 Å"], "largest_move_of_a_sheet_atom_A": 0.6, "cell_moment_muB": {"r²SCAN+rVV10": 0.0, "HSE06+rVV10": 0.0, "rev-vdW-DF2": 0.0, "RPBE": 0.0}, "highest_filled_and_lowest_empty_level_from_the_upper_vacuum_eV": {"r²SCAN+rVV10": [-4.93, -4.44], "HSE06+rVV10": [-5.22, -4.37]}, "energy_of_bending_the_sheet_alone_eV": 2.06}, "path": {"about": "From above to below, in r²SCAN+rVV10, without the finer mesh. Energies count from the landing from above, and the images' include the smearing's entropy.", "steps": [{"minimum_eV": 0.0, "height_A": 2.52, "nearest_neighbours_A": {"Mo": [2.99, 3.0, 3.09]}}, {"hop": "climbed", "top_eV": 1.06, "images_height_A": [2.52, 2.31, 1.79, 1.08, 0.34, -0.7, -1.39, -2.19, -2.52], "images_eV": [0.0, 0.47, 1.06, 0.98, 0.96, 0.97, 0.94, 0.73, 0.0], "images_cell_moment_muB": [0.0, 0.0, 0.0, 0.0, 2.0, 2.0, 0.0, 0.0, 0.0]}, {"minimum_eV": 0.0, "height_A": -2.52, "nearest_neighbours_A": {"Mo": [2.99, 3.0, 3.09]}}], "crosses_this_far_from_the_axis_A": 0.1, "higher_paths_tops_eV": [1.14, 1.55]}, "structures": {"about": "Cartesian positions in Å, from r²SCAN+rVV10, of the guest and of 24 of the sheet's atoms about its way.", "cell": [[15.928, 3.065, 0.0], [-10.619, 12.261, 0.0], [0.0, 0.0, 18.0]], "empty": ["Mo -1.38 0.81 0.00", "Mo -3.51 4.02 0.00", "Te -1.70 2.90 1.77", "Te -1.70 2.90 -1.77", "Mo 3.48 -2.01 0.00", "Mo 1.39 0.79 0.00", "Te 3.36 0.02 1.77", "Te 3.36 0.02 -1.77", "Mo 0.00 4.02 0.00", "Te 1.70 2.88 1.77", "Te 1.70 2.88 -1.77", "Mo 5.24 1.03 0.00", "Mo 3.51 4.01 0.00", "Mo -1.73 -5.05 0.00", "Mo -3.48 -2.01 0.00", "Te -1.66 -2.92 1.77", "Te -1.66 -2.92 -1.77", "Mo -5.23 1.04 0.00", "Te -3.35 0.03 1.77", "Te -3.35 0.03 -1.77", "Mo 1.72 -5.05 0.00", "Mo -0.01 -1.60 0.00", "Te 1.65 -2.91 1.77", "Te 1.65 -2.91 -1.77"], "landing_from_above": ["Pb 0.01 0.00 2.53", "Mo -1.52 0.90 0.00", "Mo -3.56 4.04 -0.01", "Te -1.77 2.97 1.77", "Te -1.75 2.97 -1.77", "Mo 3.56 -2.05 0.02", "Mo 1.53 0.62 0.03", "Te 3.48 -0.04 1.82", "Te 3.45 -0.03 -1.78", "Mo -0.06 4.08 0.01", "Te 1.66 2.87 1.73", "Te 1.64 2.83 -1.73", "Mo 5.26 1.01 -0.01", "Mo 3.49 3.99 0.00", "Mo -1.71 -5.02 0.00", "Mo -3.55 -1.98 0.01", "Te -1.65 -2.88 1.73", "Te -1.64 -2.84 -1.73", "Mo -5.29 1.07 -0.01", "Te -3.45 0.06 1.77", "Te -3.44 0.04 -1.76", "Mo 1.75 -5.07 -0.01", "Mo 0.22 -1.64 0.03", "Te 1.77 -3.00 1.81", "Te 1.74 -2.97 -1.78"], "top_of_the_path": ["Pb -0.06 -0.03 1.84", "Mo -1.88 1.12 0.09", "Mo -3.46 4.12 -0.01", "Te -1.79 3.09 1.89", "Te -1.74 3.02 -1.82", "Mo 3.42 -1.99 0.03", "Mo 1.86 1.07 0.06", "Te 3.55 0.00 1.87", "Te 3.47 -0.01 -1.82", "Mo -0.02 3.96 0.03", "Te 1.77 3.07 1.87", "Te 1.73 3.00 -1.81", "Mo 5.29 0.94 -0.01", "Mo 3.46 4.11 -0.01", "Mo -1.83 -5.06 -0.01", "Mo -3.41 -1.97 0.04", "Te -1.76 -3.09 1.88", "Te -1.72 -3.00 -1.81", "Mo -5.30 0.94 -0.01", "Te -3.56 0.02 1.88", "Te -3.46 0.01 -1.80", "Mo 1.83 -5.06 -0.01", "Mo 0.03 -2.19 0.08", "Te 1.78 -3.10 1.89", "Te 1.74 -3.02 -1.82"]}, "run_times": ["relaxation with r²SCAN+rVV10 in our DFT code (3 atoms): 9 s on 8 vCPUs (AMD EPYC).", "starting structures, relaxed by the learned potential PET-MAD-S 1.6 (61 atoms): 36 s on 4 vCPUs (AMD EPYC).", "r²SCAN+rVV10 relaxations in our DFT code, with searches for lower electronic states, 19 runs (61 to 62 atoms): 117 to 879 s each on 16 vCPUs (AMD EPYC, Intel Xeon).", "a search for resting places and paths, by the learned potential PET-MAD-S 1.6 (62 atoms): 1,139 s on 8 vCPUs (AMD EPYC).", "r²SCAN+rVV10 climbing elastic band in our DFT code, with a search for lower electronic states at its top, 4 runs (62 atoms): 1,374 to 12,502 s each on 16 vCPUs (AMD EPYC 9755, Intel Xeon).", "single points in our DFT code, with searches for lower electronic states, by r²SCAN+rVV10, rev-vdW-DF2, RPBE, 6 runs (1 to 62 atoms): 247 to 2,658 s each on 16 vCPUs (AMD EPYC, AMD EPYC 9755, Intel Xeon, Intel Xeon 6975P-C).", "HSE06+rVV10 single point in our DFT code, started from r²SCAN+rVV10's, with searches for lower electronic states, 2 runs (62 atoms): 59 to 96 s each on one H100.", "single points in our DFT code, with searches for lower electronic states, by r²SCAN+rVV10 (61 atoms): 1,311 s on 16 vCPUs (Intel Xeon).", "HSE06+rVV10 single point in our DFT code, started from r²SCAN+rVV10's, with searches for lower electronic states, 2 runs (1 to 61 atoms): 20 to 58 s each on one H200.", "r²SCAN+rVV10 relaxation of the solid metal in our DFT code (1 atoms): 16 s on 8 vCPUs (AMD EPYC)."]}